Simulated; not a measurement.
{"formula": "MnCoPtGa", "space_group": "F-43m", "property": "Bader charges", "method": {"name": "r²SCAN, with Bader's analysis of the density", "program": "our DFT code", "known_error": "In our tests on over 100 crystals, our DFT code's and VASP's mean charges of an element differed by 0.01 e in the median, and by about 0.3 e at most, in perchlorates, where our DFT code's match a calculation with all the electrons."}, "notes": ["A Bader charge is not an oxidation state: in a salt it's usually smaller, and in an alloy it also counts how the atoms share the space.", "Our own script averages the atoms' charges, and gives any maximum of the density on a bond between two like atoms of a non-metal or metalloid to those atoms.", "Electrons between the atoms, as in an electride, count as an atom's unless the density has a maximum there.", "The values leave out spin–orbit coupling.", "The remaining notes are on the crystal's structure and ground state.", "r²SCAN can give a metal moments that are too large, or that the real one lacks, and can choose the wrong order."], "values": {"mean_charges_e": {"Mn": 0.81, "Co": 0.01, "Pt": -1.37, "Ga": 0.55}, "mean_basin_volumes_Å3": {"Mn": 10.1, "Co": 12.1, "Pt": 19.9, "Ga": 11.4}}, "structure": {"cell": {"a": 5.98}, "sites": [["Mn", "4a", 0, 0, 0], ["Co", "4c", 0.25, 0.25, 0.25], ["Pt", "4d", 0.75, 0.75, 0.75], ["Ga", "4b", 0.5, 0.5, 0.5]], "relaxed_in": "r²SCAN", "starting_structure": "a calculated one from the Open Quantum Materials Database"}, "ground_state": {"method": "r²SCAN", "program": "our DFT code", "energy_above_hull_meV_per_atom": 0, "magnetic_order": "ferromagnetic"}, "run_times": {"this_property": ["Our DFT code, r²SCAN single point with Bader charges (4 atoms, 16×16×16 k-mesh, spin-polarised): 53 s on 4 vCPUs (AMD EPYC)."]}}